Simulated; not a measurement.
{"reaction": "SiF3(NEt2) → SiF2(NEt2) + F", "what": "Loss of F from (diethylamino)trifluorosilane as a radical, in the gas", "ligands": {"NEt2": "diethylamido"}, "about": "Each species is calculated as one uncharged molecule in vacuum, in its lowest form found, whatever its form in a real solid, liquid or vapour. Molecules are chosen to fill series, and some have never been made.", "series": ["Loss of X from Si(NEt2)X3 as a radical, in the gas", "Loss of F from SiF3Z as a radical, in the gas"], "method": {"program": "The DFT code, in Gaussian basis sets, with all electrons and scalar relativity (X2C).", "structures": "Shapes, conformers and spins were searched with the learned potential OrbMol-v2. The lowest few of each spin were then relaxed in PBE0-D3(BJ), which also gave the harmonic vibrations. That used x2c-TZVPPall on C and H, and the energies' basis on other atoms.", "energies": "Single points on those structures, each with a search for lower electronic states, in x2c-TZVPPall (quadruple zeta from K on) with added diffuse functions, and with no counterpoise correction. Open shells are unrestricted, and so is a singlet where that lowers it. Each species has the spin that is lowest in ωB97M-V, which is the main method. ωB97M(2) is a double hybrid.", "CCSD(T)": "On restricted Hartree–Fock orbitals, in x2c-TZVPPall, plus MP2's change on going to x2c-QZVPPall with added diffuse functions. Hf to Hg instead have cc-pwCVTZ-PP and cc-pwCVQZ-PP, with core potentials. The valence is correlated, with any shells just under it, and the rest is frozen. It isn't extrapolated to a complete basis.", "thermal_terms": "An ideal gas at 1 bar, of rigid rotors with PBE0-D3(BJ)'s unscaled harmonic vibrations. The entropy of modes under about 100 cm⁻¹ is damped by Grimme's formula. Only one conformer counts, so entropies and free energies of floppy molecules are rough. All the methods share these terms, and the spin–orbit shift.", "charges_and_bond_orders": "Intrinsic charges and spin populations come from the DFT code's own form of intrinsic atomic orbitals, and bond orders are Wiberg–Mayer indices in similar orbitals.", "spin_orbit_coupling": "Only degenerate radicals' first-order lowering is counted, from their PBE0 orbitals, or for a free atom from the DFT code's built-in PBE atom."}, "check_against_measurements": "On 36 measured main-group bond enthalpies (nearly all to H, halogens or alkyls, and none of them to Ga or In), ωB97M-V is off by a mean of 10 kJ/mol (3.1%), and passes the marks that were set beforehand. Its changes between like molecules are 18% off, and 40 of the 40 clear ones have the right sign. The other methods' mean errors are PBE0-D3(BJ) 4.7% on 39, r²SCAN-D4 5.4% on 39, ωB97M(2) 3.3%, CCSD(T) 3.3% on 38. Cases that the two ωB97M functionals were probably fitted to don't count for those.", "check_of_the_search": "Of 139 random reactions that were searched again, with 2.5 times the effort and other random starts, 0 of 263 species and 2 of 32 saddles came out over 4 kJ/mol lower. The largest fall in a barrier was 41 kJ/mol (13%). The reaction enthalpies moved by a mean of 0.1 kJ/mol (0.04%). That leaves out 1 whose repeat hadn't ended.", "products_less_reactants": {"enthalpy_at_298_K_kJ_per_mol": {"ωB97M-V": 680.4, "PBE0-D3(BJ)": 651.2, "r²SCAN-D4": 659.8, "ωB97M(2)": 675.3, "CCSD(T)": 683.2}, "agreement": "The 5 values agree on its sign. They span 32 kJ/mol, or 5% of ωB97M-V's.", "its_parts_kJ_per_mol": {"ωB97M-V electronic energy": 688.7, "spin–orbit shift": -1.7, "PBE0-D3(BJ) zero-point energy": -10.8, "heating to 298 K": 4.2}, "PBE0-D3(BJ)_entropy_at_298_K_J_per_mol_K": 151, "ωB97M-V_Gibbs_energy_at_1_bar_kJ_per_mol": {"298 K": 635, "500 K": 604, "700 K": 573}, "D3(BJ)_dispersion's_part_of_PBE0's_value_kJ_per_mol": 1.6}, "the_broken_bond_in_PBE0-D3(BJ)": {"ligand": "F", "distances_Å": {"Si–F": 1.582}, "bond_order": 0.67, "relaxed_force_constant_N_per_m": 555, "ligand's_intrinsic_charge_e": -0.56, "ligand's_Bader_charge_e": -0.85, "electronic_energy_to_part_the_unrelaxed_fragments_kJ_per_mol": 663, "their_relaxation_afterwards_kJ_per_mol": {"the rest": -5, "the ligand": 0}}, "ceilings_on_the_rate": {"method": "A rough ceiling, as no path was searched: the equilibrium constant, times the rate at which the two products would rejoin if every collision of hard spheres 5 Å across did so, and at most kT/h. A barrier to rejoining, a change of spin or the need to line up makes the real rate lower, perhaps by powers of ten. It's the forward rate alone, in the high-pressure limit, so a small molecule at a reactor's pressure can be far slower, and a surface far faster. The rates aren't checked against measurements, and an error of 10 kJ/mol changes one 8-fold at 300 °C. The methods share their entropies, whose error can be tenfold too, and isn't in the spread.", "200 °C": {"log10_of_the_rate_per_s": {"ωB97M-V": -57.2, "PBE0-D3(BJ)": -54.0, "r²SCAN-D4": -54.9, "ωB97M(2)": -56.7, "CCSD(T)": -57.5}, "spread_across_methods_in_powers_of_ten": 3.5, "in_ωB97M-V": {"set_by": "the products' parting", "ΔH_kJ_per_mol": 681, "log10_of_the_prefactor_of_exp(−ΔH/RT)_per_s": 18.0}}, "300 °C": {"log10_of_the_rate_per_s": {"ωB97M-V": -44.1, "PBE0-D3(BJ)": -41.5, "r²SCAN-D4": -42.2, "ωB97M(2)": -43.7, "CCSD(T)": -44.4}, "spread_across_methods_in_powers_of_ten": 2.9, "in_ωB97M-V": {"set_by": "the products' parting", "ΔH_kJ_per_mol": 682, "log10_of_the_prefactor_of_exp(−ΔH/RT)_per_s": 18.0}}, "400 °C": {"log10_of_the_rate_per_s": {"ωB97M-V": -34.9, "PBE0-D3(BJ)": -32.7, "r²SCAN-D4": -33.3, "ωB97M(2)": -34.5, "CCSD(T)": -35.1}, "spread_across_methods_in_powers_of_ten": 2.5, "in_ωB97M-V": {"set_by": "the products' parting", "ΔH_kJ_per_mol": 682, "log10_of_the_prefactor_of_exp(−ΔH/RT)_per_s": 18.0}}}, "species": [{"species": "SiF3(NEt2)", "name": "(diethylamino)trifluorosilane", "formula": "C4H10F3NSi", "spin": "singlet", "starts_relaxed": {"by the learned potential": 32, "by DFT, until clearly higher": 3}, "in_PBE0-D3(BJ)": {"bonds_to_the_centre": [{"ligand": "F", "count": 3, "distances_Å": {"Si–F": 1.578}, "bond_order": 0.68, "relaxed_force_constant_N_per_m": 564, "ligand's_intrinsic_charge_e": -0.55}, {"ligand": "NEt2", "count": 1, "distances_Å": {"Si–N": 1.671}, "bond_order": 0.9, "relaxed_force_constant_N_per_m": 528, "ligand's_intrinsic_charge_e": -0.32}], "angles_degrees": {"F–Si–F": [105, 110], "F–Si–N": [110, 116]}, "centre's_charge_e": {"intrinsic": 1.98, "Bader": 3.29}, "dipole_moment_D": 3.11, "highest_filled_level_eV": -7.19, "orbital_gap_eV": 6.89, "zero_point_energy_kJ_per_mol": 392.7, "entropy_at_298_K_J_per_mol_K": 434, "strongest_harmonic_infrared_bands_[cm⁻¹,km/mol]": [[856, 114], [949, 168], [982, 242], [1077, 114], [1216, 107]], "atoms_Å": "Si 0.000 0.000 0.000; F -0.867 -0.446 -1.241; F -0.095 -1.208 1.017; F 1.519 0.081 -0.417; C 0.330 2.270 2.783; C 0.362 2.403 1.270; N -0.523 1.477 0.578; C -1.942 1.812 0.581; C -2.302 2.890 -0.425; H -0.673 2.433 3.180; H 0.992 3.006 3.244; H 0.656 1.276 3.092; H 0.097 3.424 0.977; H 1.380 2.244 0.908; H -2.240 2.120 1.589; H -2.521 0.910 0.364; H -3.367 3.124 -0.369; H -2.075 2.556 -1.439; H -1.750 3.812 -0.240"}}, {"species": "SiF2(NEt2)", "name": "(diethylamido)difluorosilicon", "formula": "C4H10F2NSi", "spin": "doublet", "⟨S²⟩_in_ωB97M-V": 0.752, "starts_relaxed": {"by the learned potential": 32, "by DFT, until clearly higher": 3}, "in_PBE0-D3(BJ)": {"bonds_to_the_centre": [{"ligand": "F", "count": 2, "distances_Å": {"Si–F": 1.599}, "bond_order": 0.69, "relaxed_force_constant_N_per_m": 495, "ligand's_intrinsic_charge_e": -0.56}, {"ligand": "NEt2", "count": 1, "distances_Å": {"Si–N": 1.701}, "bond_order": 0.97, "relaxed_force_constant_N_per_m": 426, "ligand's_intrinsic_charge_e": -0.28}], "angles_degrees": {"F–Si–F": [108], "F–Si–N": [108]}, "centre's_charge_e": {"intrinsic": 1.39, "Bader": 2.42}, "centre's_intrinsic_spin_population": 0.73, "dipole_moment_D": 3.03, "highest_filled_level_eV": -6.04, "orbital_gap_eV": 3.78, "zero_point_energy_kJ_per_mol": 381.9, "entropy_at_298_K_J_per_mol_K": 426, "strongest_harmonic_infrared_bands_[cm⁻¹,km/mol]": [[831, 123], [907, 137], [1059, 75], [1212, 74], [3129, 76]], "atoms_Å": "Si 0.000 0.000 0.000; F -0.047 0.111 -1.595; F 0.508 1.401 0.583; C -2.526 -2.548 0.232; C -2.529 -1.085 -0.183; N -1.590 -0.251 0.550; C -1.949 0.080 1.922; C -2.952 1.218 2.001; H -1.549 -2.998 0.047; H -2.757 -2.669 1.292; H -3.273 -3.107 -0.335; H -2.301 -1.003 -1.247; H -3.532 -0.664 -0.055; H -2.340 -0.807 2.431; H -1.043 0.363 2.465; H -3.876 0.975 1.474; H -2.535 2.123 1.558; H -3.208 1.427 3.041"}}, {"species": "F", "name": "fluorine atom", "formula": "F", "smiles": "[F]", "spin": "doublet", "⟨S²⟩_in_ωB97M-V": 0.752}], "run_times": ["search over shapes, conformers and spins, with the learned potential OrbMol-v2, 2 runs (18 to 19 atoms): 61 to 72 s each on 4 vCPUs (AMD EPYC).", "PBE0-D3(BJ) relaxations and vibrations, in the DFT code, 2 runs (18 to 19 atoms): 149 to 178 s each on 8 vCPUs (AMD EPYC).", "single points in four functionals, with PBE0's charges and bond orders, in the DFT code, 2 runs (18 to 19 atoms): 75 to 83 s each on 8 vCPUs (AMD EPYC).", "PBE0-D3(BJ) relaxations and vibrations, in the DFT code (1 atoms): 4 s on 4 vCPUs (AMD EPYC).", "single points in four functionals, with PBE0's charges and bond orders, in the DFT code (1 atoms): 3 s on 4 vCPUs (AMD EPYC).", "CCSD(T) in a triple-zeta basis, and MP2 in a quadruple-zeta one, in the DFT code (19 atoms): 418 s on 16 vCPUs (AMD EPYC).", "CCSD(T) in a triple-zeta basis, and MP2 in a quadruple-zeta one, in the DFT code, in which at least one calculation stopped for want of memory (18 atoms): 52 s on 16 vCPUs (AMD EPYC).", "CCSD(T) in a triple-zeta basis, and MP2 in a quadruple-zeta one, in the DFT code (18 atoms): 790 s on 32 vCPUs (AMD EPYC).", "CCSD(T) in a triple-zeta basis, and MP2 in a quadruple-zeta one, in the DFT code (1 atoms): 4 s on 4 vCPUs (AMD EPYC).", "PBE0-D3(BJ) single points of the two unrelaxed fragments, in the DFT code (18 atoms): 12 s on 4 vCPUs (AMD EPYC)."]}